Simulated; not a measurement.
{"formula": "Ti3ZnC2", "space_group": "P6_3/mmc", "property": "orbital make-up of the electronic states", "method": {"name": "r²SCAN, with Löwdin's projections of the states", "program": "our DFT code", "known_error": "In our tests on 61 crystals, our DFT code and VASP agreed within 0.05 eV on a centre and 1 point on a share nine times in ten, but another choice of orbitals often changes a share by 10 to 60% of itself, and typically moves a centre by 0.1 eV, or by 0.3 for an early metal's d and 0.7 for a metal's p."}, "notes": ["Our DFT code projects the states on free atoms' orbitals, made orthogonal by Löwdin's method, and our own script averages over energy, so counts and shares are approximate.", "A shell's centre is the mean energy of the middle 80% of its filled states, over all its element's atoms, and its marks are the means around their 10% and 90% points. Its count includes its share of the bonds, so a formally empty shell has one too.", "In our tests against measurement (in arXiv:1505.05245 and arXiv:2007.11150), r²SCAN put the d states of Zn and Cd 1.6 to 3.2 eV too high.", "Energies are from the Fermi level, and states are counted down to −17 eV. A shell may have gaps between its marks, so its centre is a mean and needn't be a level. Weight in a distant band can pull a mark far out, and the centre too.", "Densities of states are of both spins, and are converged to about 5%, except beside narrow peaks and in dips. Those at the Fermi level are averaged over about 0.1 eV, so beside a steep edge they take in its tail.", "The rest of the states lies in shells that aren't named, such as most elements' outer s, or in no orbital, as between the atoms. Most metals' empty p shells aren't projected on, so their neighbours' counts and shares take in part of that weight."], "values": {"filled_shells": {"Ti 3d": {"electrons_per_atom": 2.8, "centre_eV": -2.45, "lower_mark_eV": null, "upper_mark_eV": -0.4}, "Zn 3d": {"electrons_per_atom": 10.0, "centre_eV": -6.79, "lower_mark_eV": -7.0, "upper_mark_eV": -6.6}, "C 2p": {"electrons_per_atom": 3.4, "centre_eV": -3.27, "lower_mark_eV": -4.9, "upper_mark_eV": -2.1}}, "states_at_the_fermi_level_per_eV_per_atom": 0.33, "mean_states_per_eV_per_atom_in_ranges_from_the_fermi_level": {"−1.5 to 0 eV": 0.44, "−0.3 to 0 eV": 0.49, "0 to 0.3 eV": 0.31, "0 to 1.5 eV": 0.41}, "shares_at_the_fermi_level_percent": {"Ti 3d": 79, "C 2p": 5, "Zn 3d": 1, "the rest": 15}, "states_at_the_fermi_level_per_eV_per_atom_of_its_element": {"Ti 3d": 0.51, "Zn 3d": 0.012, "C 2p": 0.054}}, "structure": {"cell": {"a": 3.064, "c": 18.532}, "sites": [["Ti", "2a", 0, 0, 0], ["Ti", "4f", "1/3", "2/3", 0.1282], ["Zn", "2b", 0, 0, 0.25], ["C", "4f", "1/3", "2/3", 0.5701]], "relaxed_in": "r²SCAN", "starting_structure": "a calculated one, made by putting other elements into a structure from the Materials Project or the Crystallography Open Database and relaxing it with the learned potential PET-OMat"}, "ground_state": {"method": "r²SCAN", "program": "our DFT code", "energy_above_hull_meV_per_atom": 31, "magnetic_order": "none"}, "repeats": [{"of": "the analysis of the shells", "report": ["Where the record gives no value, any figure that this repeat has for it isn't a value either.", "Our own script projected VASP's r²SCAN states of our DFT code's structure on free atoms' orbitals, made orthogonal by Löwdin's method, so counts and shares are approximate.", "Filled states per atom, of the shells that this analysis covers, with their centre, and in brackets their mean energies around the 10% and the 90% mark: Ti 3d, 2.8 electrons at −2.44 eV (−7.01 to −0.36); Zn 3d, 10.0 electrons at −6.79 eV (−7.02 to −6.60); C 2p, 3.4 electrons at −3.28 eV (−4.88 to −2.06).", "Energies are from the Fermi level, and states are counted down to −17 eV. A shell may have gaps between its marks, and a little weight in a distant band can pull either one far out."]}, {"of": "the analysis of the Fermi level", "report": ["Where the record gives no value, any figure that this repeat has for it isn't a value either.", "Our own script projected VASP's r²SCAN states of our DFT code's structure on free atoms' orbitals, made orthogonal by Löwdin's method, so counts and shares are approximate.", "States at the Fermi level, per eV and per atom of each element: Ti 3d 0.544, Zn 3d 0.012 and C 2p 0.056. So the states there are 79% Ti 3d, 1% Zn 3d, 5% C 2p and 15% in other orbitals.", "All the states, of both spins, per eV and atom: 0.346 at the Fermi level. Below it they average 0.490 over 0.3 eV and 0.444 over 1.5 eV, and above it 0.311 and 0.410.", "Within 1.5 eV of the Fermi level, and averaged over about 0.1 eV, that density is highest (0.80) at −0.45 eV, and stays above half of that from −0.88 to −0.08 eV. It is lowest (0.036) at the lower end of that range."]}], "notes_on_the_results": {"notes": ["Part of Ti 3d lies far down, among the s bands, which pull its lower mark down to −7.0 eV, so that isn't given as a value.", "Within 1.5 eV of the Fermi level the density of states, per eV and atom and averaged over about 0.1 eV, is highest (0.80) at −0.45 eV. It stays above half of that from −0.88 to −0.08 eV. Within 1.5 eV of the Fermi level it is lowest (0.037) at the lower end of that range."]}, "run_times": {"this_property": ["Our DFT code, r²SCAN single point with density of states (12 atoms, 507 k-points, 2,500-point k-mesh for the density of states): 13 s on 16 vCPUs (AMD EPYC)."]}}